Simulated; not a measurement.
{"formula": "TaMoSe4", "space_group": "P-6m2", "property": "electric field gradients and quadrupole couplings", "method": {"name": "r²SCAN+rVV10", "program": "dft", "known_error": "In our tests on 74 crystals, none a known magnet or with a U, 83 quadrupole couplings lay typically 10% from the measured ones, but small ones can be far off, and in four salts with nearly degenerate d orbitals Fe's Mössbauer splittings were mostly 1.6 to 3 times too large."}, "notes": ["The gradients are for atoms at rest. Vzz is the tensor's principal value of largest size. A coupling is the size of eQVzz/h, for the isotope's tabulated quadrupole moment Q (Stone, IAEA, INDC(NDS)-0833, 2021). A site's number counts its element's sites in the structure's order.", "Spin–orbit coupling is left out, which can move the gradients at and beside Ta. In our tests it moved some heavy elements' by next to nothing, and Bi's in Bi₂Se₃ by over half.", "The gradients are those of the magnetic state, whose order, uneven filling of the orbitals or slight distortion can give a site a gradient or an asymmetry that the structure's symmetry forbids. Where it makes a site's atoms differ, the largest is given. An NQR line leaves out the hyperfine field of that order, which would split it.", "The remaining notes are on the crystal's structure and ground state.", "The magnetic orders were compared without spin–orbit coupling, which is strong on Ta, and can change which is lowest."], "caution": "Some of these results are doubtful; see the notes after them.", "structure": {"cell": {"a": 3.382, "c": 13.03}, "sites": [["Ta", "1a", 0, 0, 0], ["Mo", "1d", "1/3", "2/3", 0.5], ["Se", "2g", 0, 0, 0.3748], ["Se", "2h", "1/3", "2/3", 0.1296]], "relaxed_in": "r²SCAN+rVV10", "starting_structure": "a calculated one from the Open Quantum Materials Database"}, "values": {"sites": {"Ta": {"Vzz_1e21_V_per_m2": -17.2, "asymmetry": 0.0, "isotope": "181Ta", "quadrupole_coupling_size_MHz": 1321, "highest_NQR_line_MHz": 283}, "Mo": {"Vzz_1e21_V_per_m2": -8.08, "asymmetry": 0.0, "Vzz_axis": "along c", "isotope": "95Mo", "quadrupole_coupling_size_MHz": 4.3, "highest_NQR_line_MHz": 1.29}, "Se1": {"Vzz_1e21_V_per_m2": -10.8, "asymmetry": 0.0}, "Se2": {"Vzz_1e21_V_per_m2": -4.38, "asymmetry": 0.0}}}, "ground_state": {"method": "r²SCAN+rVV10", "program": "dft", "energy_above_hull_meV_per_atom": 18, "magnetic_order": "ferromagnetic", "kind_of_order_is_decided_in_this_method": false}, "notes_on_the_results": {"notes": ["By Löwdin's projections, Mo's d orbitals hold 5.21 electrons, and dxy + dx²−y² − (dxz + dyz)/2 − dz² is −0.01, with z along the axis of Vzz. These counts move charge from anions to cations, so they compare only between sites with like neighbours, and to about 0.03 electron. A positive imbalance makes Vzz more positive, but uneven p orbitals, which aren't counted, often outweigh it.", "At Ta, Se1 and Se2, a coarser mesh of k-points may change the gradient by up to a quarter, or by 0.04 × 10²¹ V/m² where it is small.", "The remaining notes are on the crystal's structure and ground state.", "The crystal lies 18 meV per atom above another structure of this formula, one from our own calculations in space group Pm.", "The magnetic order is undecided, since the lowest states are too close to rank with confidence. DFT often gives a metal weak moments that the real one lacks, so this one's may not be real."]}, "run_times": {"this_property": ["r²SCAN+rVV10 single point with electric field gradients, 2 runs (6 atoms, spin-polarised): 31 s (1,805 k-points) and 68 s (4,032 k-points) on 16 vCPUs (AMD EPYC).", "r²SCAN+rVV10 single point (6 atoms, 900 k-points, spin-polarised): 2.6 min on 4 vCPUs (AMD EPYC).", "Together these used 37 vCPU-minutes."]}}